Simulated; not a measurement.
{"material": "amorphous SiO₂/largely crystalline HfO₂ with an oxide layer of 50% Ba and 50% Th", "family": "dipole layers between amorphous silica and largely crystalline hafnia", "design": {"dopant": "Ba", "codopant": "Th", "share": 50}, "added_cations_1e14_per_cm2": {"Ba": 3.63, "Th": 3.63}, "method": "Learned potentials made this structure. NEP89 quenched the two films, and PET-MAD relaxed them, and then, with every mass set to 25 u, melted the middle of the stack at 5000 K, held it at 3200 K for 4.5 ps, cooled it to 1400 K in 9 ps and then to 100 K, and relaxed it. r²SCAN at 500 eV (PAW, Γ point, dipole correction) then relaxed it for up to 12 steps, towards 0.12 eV/Å. Atoms tagged 0 stayed where the potentials put them, and those tagged 2 moved as one body. The undoped stacks' and crystalline oxides' values were calculated beforehand in the DFT code, with the same PAW files. A threshold shift is the vacuum step of a blank, which is the same stack with a layer of HfO₂, less this stack's.", "check_against_measurements": "This method missed its check: for six elements, differences between mean shifts were 0.32 V off, where 0.25 was allowed and predicting no change gives 0.44. That supports a large change's direction, and not its size. The other quantities are unchecked. No measured shift was compared for Ba. No measured shift was compared for Th.", "limits": "There is no silicon channel, gate metal or fixed charge, and the layer was put at the interface by hand. The potentials have no explicit long-range electrostatics. PET-MAD's energies favour large dipoles more than r²SCAN's do, so it probably exaggerates differences between layers. The slab's free faces can set its gap. The melt's height is fixed by an assumed volume for each oxide, which the added thickness mostly repeats.", "note": "This is one small glass. Its step scatters from glass to glass by 0.6 to 1.2 V, depending on the layer, so only the mean of many is a prediction. A state's shares are as the DFT code divides it among the atoms, and another division would give other shares.", "zero_of_the_shifts": "The blank only adds HfO₂ to HfO₂, which should shift nothing, yet its vacuum step lies 0.26 ± 0.05 V from that of the stack with no layer, for an unknown cause. So the zero of these shifts is unsure by about that much, and those from the blank were mostly more negative than the measured ones.", "threshold_shift_of_all_cells_V": {"mean": -1.018, "standard_error": 0.074, "cells": 128, "mean_from_the_stack_with_no_layer": -0.753}, "r2SCAN": {"vacuum_step_hafnia_less_silica_eV": -0.2, "slab_gap_eV": 3.496, "highest_filled_state_shares": {"O": 0.94, "Si": 0.0, "Hf": 0.05, "Ba": 0.0, "Th": 0.01}, "lowest_empty_state_shares": {"O": 0.42, "Si": 0.0, "Hf": 0.57, "Ba": 0.0, "Th": 0.0}, "threshold_shift_V": -0.534, "largest_force_left_eV_per_angstrom": 0.091, "dopants": {"Ba": {"effective_coordination_number": 6.06, "oxygen_bond_angstrom": 2.738, "share_of_its_oxygens_on_Si": 0.52, "share_of_its_oxygens_on_Hf": 0.52}, "Th": {"effective_coordination_number": 6.47, "oxygen_bond_angstrom": 2.39, "share_of_its_oxygens_on_Si": 0.27, "share_of_its_oxygens_on_Hf": 0.73}}, "Si_O_Si_bridges": 43, "oxygens_on_one_Si": 10, "O_O_bonds": 0}, "structure_from_the_learned_potentials": {"cell_angstrom": [10.5, 10.5, 30.0], "elements": "O O Si O O O O O O O Si O O O Si Si O O Si Si O O Si Si O O Si O Si Si O Si Si Si Si Si O Si Si O Si O Si O O O O O Si O O O O O O Si O O O O O O O Si O O Si O O O O O O Hf Hf Hf O O O Hf O O O O O Hf O O O Hf Hf Hf O O O Hf O O O O O Hf O O O O O O O Hf O O O O Hf O Hf O O Hf Hf O O O Hf O O O O O Hf O Hf Hf Hf Hf O Hf O O O Hf O Hf Ba Ba Th O O O Ba Th O O O Ba O O O O O Th O Th", "tags": "10100010110100101111011010000011100011111111101011110000100000100001011122112221211122111112122221211212212122121111121221112222222111121112222111111111111111111111", "positions_angstrom": [[8.664, 9.085, 10.21], [10.096, 2.97, 6.291], [1.919, 1.029, 10.954], [10.276, 7.886, 8.414], [8.275, 9.634, 7.77], [0.673, 5.413, 7.532], [7.856, 3.661, 10.593], [6.567, 9.819, 5.626], [1.193, 6.257, 9.951], [3.43, 1.638, 11.205], [7.968, 6.648, 6.64], [6.54, 5.892, 11.139], [10.433, 0.871, 7.835], [6.603, 4.826, 8.632], [8.588, 5.98, 13.861], [10.237, 1.318, 6.28], [5.597, 6.213, 16.107], [3.098, 6.533, 15.262], [8.422, 0.088, 11.044], [2.31, 5.448, 10.857], [8.426, 7.992, 5.784], [5.297, 3.665, 10.858], [6.147, 6.75, 12.46], [3.906, 7.888, 8.19], [3.576, 6.392, 11.07], [9.047, 0.356, 5.656], [1.273, 0.52, 8.666], [5.052, 3.951, 6.81], [8.095, 9.594, 6.158], [8.754, 8.41, 8.722], [9.822, 6.698, 14.659], [3.909, 8.0, 11.195], [3.966, 2.929, 10.329], [2.573, 0.771, 6.126], [4.541, 2.48, 7.261], [5.128, 10.182, 6.291], [2.752, 8.693, 12.026], [0.069, 4.399, 12.542], [0.043, 0.385, 13.383], [0.27, 3.976, 14.057], [6.549, 4.529, 10.26], [5.353, 8.091, 11.979], [4.488, 5.742, 14.951], [2.792, 4.054, 10.267], [4.154, 4.15, 14.942], [2.347, 10.496, 7.562], [7.818, 4.837, 14.676], [4.578, 6.407, 8.041], [9.238, 2.974, 10.145], [10.325, 3.342, 11.327], [0.556, 9.577, 14.2], [9.054, 1.345, 10.166], [7.896, 7.128, 8.209], [5.435, 1.147, 6.973], [3.135, 2.264, 6.465], [9.962, 4.317, 7.253], [9.52, 10.273, 12.258], [4.354, 2.448, 8.867], [2.32, 7.533, 7.951], [6.473, 6.124, 6.282], [8.878, 5.3, 6.53], [1.109, 0.936, 5.445], [4.101, 8.512, 9.666], [0.96, 6.769, 8.426], [9.624, 3.639, 8.7], [4.681, 8.892, 7.176], [5.628, 5.337, 7.433], [1.511, 1.884, 9.582], [3.78, 10.468, 5.367], [1.279, 0.98, 12.442], [2.472, 9.512, 17.339], [1.441, 10.131, 10.078], [5.946, 5.654, 22.623], [7.2, 2.152, 24.204], [9.241, 3.72, 19.216], [6.211, 1.844, 20.641], [8.669, 5.656, 22.809], [5.946, 2.153, 22.622], [5.908, 0.403, 24.579], [3.712, 3.869, 19.114], [5.907, 7.409, 24.578], [7.831, 9.079, 15.538], [2.726, 4.633, 17.436], [7.332, 0.153, 20.236], [0.654, 3.905, 24.571], [9.785, 7.404, 23.097], [4.59, 5.689, 19.024], [8.89, 8.994, 18.497], [2.215, 4.274, 20.249], [4.227, 10.463, 17.567], [8.227, 0.598, 18.27], [7.203, 9.151, 24.204], [4.243, 9.204, 19.183], [3.421, 2.155, 22.818], [5.949, 9.149, 22.621], [9.783, 3.904, 23.096], [0.654, 0.404, 24.571], [9.629, 4.024, 16.978], [8.67, 9.153, 22.81], [1.446, 5.266, 12.215], [9.331, 5.47, 12.464], [4.533, 7.407, 23.109], [1.042, 7.088, 16.911], [8.35, 7.402, 24.627], [3.095, 3.904, 24.631], [9.996, 7.33, 20.917], [5.907, 3.907, 24.579], [2.043, 7.192, 19.661], [8.348, 3.904, 24.623], [1.945, 9.153, 24.204], [9.911, 4.008, 20.997], [0.653, 7.404, 24.571], [4.737, 7.422, 21.069], [5.167, 3.732, 20.717], [5.98, 5.904, 20.463], [8.19, 6.798, 17.118], [3.605, 2.805, 16.313], [0.696, 5.648, 22.615], [7.494, 2.515, 19.233], [1.947, 5.652, 24.203], [7.202, 5.654, 24.204], [7.566, 5.174, 19.262], [4.824, 0.455, 20.969], [7.344, 7.406, 20.934], [9.784, 0.405, 23.098], [3.418, 9.157, 22.818], [3.094, 0.405, 24.633], [3.419, 5.656, 22.817], [0.693, 2.152, 22.616], [8.35, 0.403, 24.626], [4.534, 0.405, 23.11], [1.541, 2.667, 16.114], [6.616, 8.217, 16.873], [8.615, 7.14, 19.35], [5.9, 9.024, 20.415], [4.535, 3.907, 23.107], [9.778, 1.405, 14.35], [10.07, 2.059, 16.335], [7.982, 1.976, 16.584], [0.695, 9.15, 22.616], [8.666, 2.154, 22.81], [1.947, 2.154, 24.203], [3.093, 7.404, 24.632], [0.89, 5.78, 20.505], [1.774, 9.676, 20.182], [3.154, 9.365, 14.436], [9.908, 8.53, 16.258], [9.873, 0.16, 16.885], [5.247, 3.54, 17.368], [9.923, 1.919, 18.6], [0.211, 7.936, 11.964], [3.269, 7.249, 17.796], [7.53, 7.096, 13.253], [7.059, 0.364, 11.744], [5.133, 6.037, 13.49], [7.048, 0.73, 14.344], [6.375, 7.697, 18.821], [3.613, 1.847, 18.326], [6.393, 10.276, 17.666], [4.254, 1.015, 15.715], [10.127, 5.631, 18.955], [1.004, 5.101, 15.913], [4.736, 8.699, 16.392], [7.147, 4.521, 16.813]]}, "structure_after_r2SCAN": {"cell_angstrom": [10.5, 10.5, 30.0], "elements": "O O Si O O O O O O O Si O O O Si Si O O Si Si O O Si Si O O Si O Si Si O Si Si Si Si Si O Si Si O Si O Si O O O O O Si O O O O O O Si O O O O O O O Si O O Si O O O O O O Hf Hf Hf O O O Hf O O O O O Hf O O O Hf Hf Hf O O O Hf O O O O O Hf O O O O O O O Hf O O O O Hf O Hf O O Hf Hf O O O Hf O O O O O Hf O Hf Hf Hf Hf O Hf O O O Hf O Hf Ba Ba Th O O O Ba Th O O O Ba O O O O O Th O Th", "tags": "10100010110100101111011010000011100011111111101011110000100000100001011122112221211122111112122221211212212122121111121221112222222111121112222111111111111111111111", "positions_angstrom": [[8.657, 9.089, 10.191], [10.096, 2.97, 6.291], [1.994, 1.064, 10.908], [10.276, 7.886, 8.414], [8.275, 9.634, 7.77], [0.673, 5.413, 7.532], [7.874, 3.666, 10.603], [6.567, 9.819, 5.626], [1.204, 6.25, 9.95], [3.493, 1.678, 11.184], [7.968, 6.648, 6.64], [6.643, 5.978, 11.022], [10.433, 0.871, 7.835], [6.603, 4.826, 8.632], [8.733, 6.165, 13.722], [10.237, 1.318, 6.28], [5.763, 6.445, 15.958], [3.301, 6.828, 15.063], [8.443, 0.098, 11.008], [2.345, 5.473, 10.863], [8.426, 7.992, 5.784], [5.334, 3.72, 10.862], [6.311, 6.895, 12.319], [3.906, 7.888, 8.19], [3.576, 6.465, 11.08], [9.047, 0.356, 5.656], [1.273, 0.52, 8.666], [5.052, 3.951, 6.81], [8.095, 9.594, 6.158], [8.754, 8.41, 8.722], [10.004, 6.9, 14.444], [3.966, 8.065, 11.173], [4.013, 2.978, 10.322], [2.573, 0.771, 6.126], [4.541, 2.48, 7.261], [5.128, 10.182, 6.291], [2.849, 8.818, 11.998], [0.094, 4.407, 12.527], [0.079, 0.483, 13.255], [0.194, 4.016, 14.062], [6.595, 4.563, 10.256], [5.459, 8.188, 11.831], [4.656, 5.969, 14.807], [2.847, 4.104, 10.231], [4.207, 4.404, 14.786], [2.347, 10.496, 7.562], [7.932, 5.073, 14.559], [4.578, 6.407, 8.041], [9.251, 2.976, 10.147], [10.347, 3.34, 11.317], [0.66, 9.728, 14.096], [9.066, 1.355, 10.117], [7.896, 7.128, 8.209], [5.435, 1.147, 6.973], [3.135, 2.264, 6.465], [9.962, 4.317, 7.253], [9.608, 10.296, 12.142], [4.354, 2.448, 8.867], [2.32, 7.533, 7.951], [6.473, 6.124, 6.282], [8.878, 5.3, 6.53], [1.109, 0.936, 5.445], [4.106, 8.552, 9.63], [0.96, 6.769, 8.426], [9.624, 3.639, 8.7], [4.681, 8.892, 7.176], [5.628, 5.337, 7.433], [1.565, 1.899, 9.532], [3.78, 10.468, 5.367], [1.338, 1.093, 12.373], [2.75, 9.798, 17.188], [1.468, 10.153, 10.071], [6.298, 5.935, 22.418], [7.553, 2.433, 23.999], [9.559, 4.002, 19.009], [6.491, 2.144, 20.428], [9.022, 5.937, 22.604], [6.299, 2.434, 22.417], [6.261, 0.684, 24.374], [3.975, 4.148, 18.928], [6.26, 7.69, 24.373], [8.024, 9.254, 15.299], [2.903, 4.863, 17.277], [7.612, 0.451, 19.996], [1.006, 4.186, 24.365], [10.138, 7.685, 22.892], [4.864, 5.956, 18.81], [9.167, 9.271, 18.308], [2.505, 4.555, 20.082], [4.529, 10.744, 17.378], [8.486, 0.908, 18.048], [7.555, 9.432, 23.999], [4.574, 9.492, 18.978], [3.774, 2.436, 22.613], [6.302, 9.43, 22.416], [10.136, 4.185, 22.891], [1.007, 0.685, 24.366], [9.878, 4.325, 16.802], [9.023, 9.434, 22.605], [1.521, 5.215, 12.233], [9.431, 5.545, 12.344], [4.886, 7.688, 22.903], [1.287, 7.365, 16.689], [8.703, 7.683, 24.422], [3.448, 4.185, 24.425], [10.299, 7.601, 20.725], [6.26, 4.188, 24.374], [2.343, 7.502, 19.482], [8.701, 4.185, 24.418], [2.298, 9.434, 23.999], [10.234, 4.28, 20.789], [1.006, 7.685, 24.366], [5.05, 7.715, 20.866], [5.451, 4.015, 20.523], [6.26, 6.196, 20.244], [8.451, 7.067, 16.93], [3.754, 3.031, 16.156], [1.049, 5.929, 22.409], [7.774, 2.827, 19.017], [2.3, 5.933, 23.998], [7.555, 5.935, 23.999], [7.872, 5.462, 19.092], [5.13, 0.736, 20.775], [7.649, 7.7, 20.723], [10.136, 0.686, 22.893], [3.771, 9.438, 22.613], [3.447, 0.686, 24.428], [3.772, 5.937, 22.612], [1.046, 2.433, 22.411], [8.702, 0.684, 24.42], [4.887, 0.686, 22.904], [1.725, 2.882, 15.913], [6.84, 8.429, 16.658], [8.921, 7.416, 19.162], [6.226, 9.305, 20.213], [4.888, 4.188, 22.902], [9.789, 1.553, 14.114], [10.212, 2.382, 16.013], [8.139, 2.373, 16.37], [1.048, 9.43, 22.411], [9.019, 2.434, 22.605], [2.3, 2.435, 23.997], [3.446, 7.685, 24.426], [1.195, 6.071, 20.304], [2.202, 10.023, 20.048], [3.282, 9.67, 14.34], [10.089, 8.77, 16.095], [9.963, 0.476, 16.58], [5.428, 3.782, 17.163], [10.174, 2.204, 18.332], [0.327, 8.008, 11.944], [3.511, 7.561, 17.601], [7.717, 7.283, 13.04], [7.092, 0.391, 11.716], [5.347, 6.158, 13.358], [7.091, 0.972, 14.293], [6.646, 7.958, 18.624], [3.851, 2.092, 18.161], [6.675, 10.553, 17.393], [4.472, 1.281, 15.525], [10.449, 5.909, 18.748], [1.227, 5.355, 15.77], [4.975, 8.983, 16.176], [7.35, 4.743, 16.712]]}, "run_times": ["melt and quench of 2 cells with the learned potential PET-MAD, 64 runs (164 atoms): 2,105 to 6,146 s each on 4 vCPUs (AMD EPYC, Intel Xeon).", "r²SCAN relaxation, 128 runs (164 atoms): 163 to 2,644 s each on 16 vCPUs (AMD EPYC, Intel Xeon).", "HSE06 single point, 4 runs (164 atoms): 470 to 730 s each on 16 vCPUs (AMD EPYC, Intel Xeon)."]}